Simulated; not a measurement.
{"formula": "LiCaSn", "space_group": "P-6m2", "property": "phonon-limited electrical resistivity", "method": {"name": "Harmonic phonons and their coupling to the electrons by linear response in r²SCAN, without spin–orbit coupling, and then the Boltzmann equation, whose result our own script scales to the converged plasma energy", "program": "dft", "known_error": "In our tests it gave 0.35 to 1.6 times the measured resistivities of 37 compounds, and typically 0.85 times."}, "notes": ["The mesh of phonons stands for a supercell 15 Å wide. The electrons' smearing of 0.4 eV, with which the phonons were calculated, can hide a weak charge-density wave. For the sums over the Fermi surface, the phonons and their coupling were interpolated onto a much denser mesh.", "The resistivity that is given without an axis is the inverse of the conductivity's mean over directions, the mean free path is a mean too, and the plasma energy a root mean square.", "In our tests on 20 superconductors, λ in r²SCAN was typically 1.5 times the value inferred from experiment."], "caution": "Some of these results are doubtful; see the notes after them.", "structure": {"cell": {"a": 4.902, "c": 10.809}, "sites": [["Li", "1a", 0, 0, 0], ["Li", "2h", "1/3", "2/3", 0.303], ["Ca", "1f", "2/3", "1/3", 0.5], ["Ca", "2i", "2/3", "1/3", 0.1672], ["Sn", "1c", "1/3", "2/3", 0], ["Sn", "2g", 0, 0, 0.3538]], "relaxed_in": "r²SCAN", "starting_structure": "a calculated one from the Materials Project"}, "values": {"resistivity_300K_microohm_cm": 54, "resistivity_by_axis_300K_microohm_cm": {"a": 52, "c": 58}, "resistivity_rise_300K_percent_per_K": 0.36, "resistivity_77K_microohm_cm": 9.7, "resistivity_of_8nm_wire_along_best_of_three_axes_300K_microohm_cm": 86, "current_weighted_mean_free_path_300K_nm": 7.6, "drude_lifetime_300K_fs": 14, "electronic_thermal_conductivity_by_wiedemann_franz_300K_W_per_m_K": 14, "plasma_energy_eV": 2.5, "plasma_energy_by_axis_eV": {"a": 2.6, "c": 2.4}, "root_mean_square_fermi_speed_1e6_m_per_s": 0.44, "states_of_both_spins_at_fermi_level_per_eV_per_atom": 0.32, "electron_phonon_coupling_lambda": 0.28, "transport_electron_phonon_coupling": 0.3, "phonon_energy_below_which_half_of_the_transport_coupling_lies_meV": 12, "phonon_energy_below_which_half_of_the_resistivity_at_77K_lies_meV": 10}, "ground_state": {"method": "r²SCAN", "program": "dft", "energy_above_hull_meV_per_atom": 0, "magnetic_order": "none"}, "notes_on_the_results": {"notes": ["In μΩ cm, the resistivity is 1207 times the transport coupling, λ_tr, over the square of the plasma energy in eV, times 0.96 for how fully 300 K excites the phonons, and times 1.00 for the rest: the current favours the states that scatter least, and the bands change within kT of the Fermi level. The rise with temperature and the value at 77 K are by Ziman's formula, which at 77 K lay 10 to 80% above the full Boltzmann equation in our tests.", "The wire is a square one along a, the best of three directions at right angles, whose walls scatter every electron diffusely. Wires in other directions may differ: in our two tests on cubic metals, they gave up to 7% more in NiAl, and about twice as much in ReO₃.", "The mean free path isn't scaled to the converged plasma energy, and its convergence with the mesh for the Fermi surface wasn't checked. With an eighth of the points on the mesh for the Fermi surface, the resistivity comes out 1% lower, and the wire's differs by 1%. The full mesh's density of states is within 3% of the converged one. The phonons' own mesh wasn't refined. At q = (0.5, 0, 0) and q = (0.5, 0, 0.5) in the reciprocal axes of the cell that is given, where a distortion would double the primitive cell, the phonons are merely interpolated, so an instability there could be missed.", "The remaining notes are on the crystal's structure and ground state.", "The crystal's relaxation began in space group P3m1 with 9 atoms in the primitive cell, and ended within 0.03 Å of the higher symmetry of space group P-6m2."]}, "run_times": {"this_property": ["r²SCAN single point, 2 runs (9 atoms): 9 s (75 k-points) and 27 s (500 k-points) on 4 vCPUs (Intel Xeon).", "r²SCAN relaxation (9 atoms, 256 k-points, 3 steps): 6 s on 16 vCPUs (AMD EPYC).", "r²SCAN DFPT electron–phonon coupling with its ground state, Boltzmann resistivity and Eliashberg equations (9 atoms, 144 k-points, 18-point q-mesh, 3,888-point fine k- and q-mesh): 8.0 min on 60 vCPUs (AMD EPYC).", "Together these used 8.0 vCPU-hours."]}}